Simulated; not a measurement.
{"formula": "Ga0.933Ru0.067Sb", "space_group": "F-43m", "property": "random alloy", "of": {"alloy": "Ga1-xRuxSb", "x": 0.067}, "method": {"name": "r²SCAN+rVV10 on a special quasirandom cell of 60 atoms, at 0 K and without the entropy of mixing; the gap is HSE06's without spin–orbit coupling, from that cell's highest filled level to its lowest empty one", "program": "The DFT code, and icet 4.0 for the arrangement", "known_error": "In our tests on 13 compounds of Ru, Rh or Os without moments, to which it gave under 2.3 eV, HSE06's gap was always wider than the measured one, by 0.35 eV on average."}, "notes": ["The gap is that of one small arrangement, whose outermost levels may lie on a few atoms, so it can differ in a larger cell.", "In our tests two codes' mixing energies differed by up to 1.3 meV per atom, which here would be 0.04 eV in the interaction parameter.", "Spin–orbit coupling is left out, which may narrow the gap.", "The cell holds only 2 Ru atoms, so it is a rough stand-in for a random alloy.", "The distances are means over each shared site's 4 nearest atoms."], "caution": "Some of these results are doubtful; see the notes after them.", "values": {"band_gap_eV": 0.59, "mixing_energy_meV_per_atom": 14.5, "interaction_parameter_eV_per_shared_site": 0.465, "formation_energy_eV_per_atom": -0.144, "net_spin_moment_μB_per_atom": 0.0, "density_g_per_cm3": 5.7, "volume_Å3_per_atom": 28.21, "volume_above_vegards_law_percent": 0.1, "mean_nearest_neighbour_distances_Å": {"Ga–Sb": 2.65, "Ru–Sb": 2.53}}, "structure": {"cell": {"a": 6.088}, "sites": [[{"Ga": 0.933, "Ru": 0.067}, "4a", 0, 0, 0], ["Sb", "4c", 0.25, 0.25, 0.25]], "relaxed_in": "r²SCAN+rVV10", "starting_structure": "one between the relaxed GaSb and RuSb, both begun in the structure of GaSb, which is a calculated one from the Materials Project"}, "ground_state": {"method": "r²SCAN+rVV10", "program": "dft", "energy_above_hull_meV_per_atom": 75}, "notes_on_the_results": {"notes": ["By a learned potential, RuSb would distort in this structure and gain 398 meV per atom. Its energy and volume leave that out, while the alloy's cell was free to distort, so the mixing energy may be too low, and the departure from Vegard's law may be the distortion's.", "Among measured and predicted phases the hull is of GaSb (F-43m), RuSb2 (Pnnm) and RuGa2 (Fddd), and lies 61 meV per atom below the end members in this structure, from which the mixing energy is taken.", "Neither end member was found to have moments, and the cell was started with parallel spins on Ru. Another cell, which was started without spin, gave a mixing energy of 14.5 meV per atom, at x = 0.0667. No other start was tried, so a lower state may exist.", "The cell ended with next to no moment.", "The structure is the supercell's average, in GaSb's symmetry, and the atoms lie up to 0.21 Å from its sites. A learned potential took the relaxation's first steps, and DFT finished it.", "The formation energy is relative to α-Ga, hcp Ru and rhombohedral Sb."]}, "run_times": {"this_property": ["r²SCAN+rVV10 single point, 3 runs (2 atoms): from 3 s (6×6×6 k-mesh, spin-polarised) to 5 s (9×9×9 k-mesh) on 4 vCPUs, summing to 11 s.", "r²SCAN+rVV10 relaxation (2 atoms, 7×7×7 k-mesh, 4 steps): 5 s on 4 vCPUs (Intel Xeon 6975P-C).", "r²SCAN+rVV10 single point with band energies, 2 runs (2 atoms, 7×7×7 k-mesh): 3 s (bands at 9 k-points) and 4 s (bands at 83 k-points) on 4 vCPUs.", "r²SCAN+rVV10+SOC single point with band energies, 2 runs (2 atoms, 6×6×6 k-mesh): 4 s (with a search for the band edges over many further k-points) and 5 s (bands at 8 k-points) on 4 vCPUs.", "The learned potential PET-MAD, first guess at the structure, which DFT may not use (2 atoms): 12 s on 4 vCPUs (AMD EPYC).", "r²SCAN+rVV10 single point, 8 runs: from 3 s (2 atoms, 6×6×6 k-mesh, spin-polarised) to 8 s (4 atoms, 500 k-points, spin-polarised, light settings) on 4 vCPUs (AMD EPYC), summing to 35 s.", "r²SCAN+rVV10 single point, 2 runs (60 atoms, 80 k-points): 2.3 to 2.4 min each on 16 vCPUs (AMD EPYC).", "r²SCAN+rVV10 relaxation, 5 runs (2 atoms): from 4 s (9×9×9 k-mesh, 2 steps) to 8 s (8×8×8 k-mesh, spin-polarised, 6 steps) on 4 vCPUs (AMD EPYC), summing to 33 s.", "r²SCAN+rVV10 relaxation, 3 runs (60 atoms, 3×3×3 k-mesh, 6 steps): from 5.2 min to 10 min (spin-polarised) on 16 vCPUs (Intel Xeon), summing to 24 min.", "r²SCAN+rVV10 single point with band energies (2 atoms, 1,024 k-points, bands at 145 k-points): 4 s on 4 vCPUs (AMD EPYC).", "r²SCAN+rVV10 single point with band energies, 4 runs (60 atoms, 18 k-points): from 3.0 min (bands at 30 k-points) to 13 min (bands at 81 k-points) on 16 vCPUs, summing to 28 min.", "The learned potential PET-OMat, relaxations of the shaken end members, with the choice of their supercell (60 atoms): 87 s on 4 vCPUs (Intel Xeon).", "icet and the learned potential PET-OMat, search for a special quasirandom structure, and its relaxation to start DFT from (60 atoms): 21 s on 4 vCPUs (Intel Xeon).", "HSE06 single point with band energies (60 atoms, 8 k-points, bands at 3 k-points): 5.5 min on 32 vCPUs (AMD EPYC).", "Together these used 18 vCPU-hours.", "Of these, the runs added for a random alloy's supercell (methods run: r²SCAN+rVV10, a learned potential, HSE06) used 18 vCPU-hours.", "A calculation may also rest on runs that weren't added for it.", "Its runs, timed or not, include those on its pure end members."]}}